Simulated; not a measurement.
{"step": "Al(CH3)Cl* → Al(CH3)* + Cl*", "face": "Rh(211)", "about": "Part of a network of reactions for the thermal atomic layer deposition of Rh on itself. The slab was cut from the crystal at rev-vdW-DF2's lattice (a = 3.811 Å), and is 8.4 Å thick, with its lowest 50% of atoms held. It has (111) terraces three atoms wide, between (100) steps. In rev-vdW-DF2's tests of this slab with Cl, CO and an adatom, a finer k-mesh than the energies' moved an energy of adsorption by up to 0.02 eV (1.3%), a wider cell (where the site was the same) by 0.006 eV (0.4%), and more held layers by 0.03 eV (1.7%), where the percentages are of those energies' mean size. The clean slab has no moment in rev-vdW-DF2, but r²SCAN+rVV10 has a magnetic state that is 2 meV an atom lower, which isn't used.", "method": "Plane-wave PAW DFT in our DFT code. rev-vdW-DF2 made the structures and vibrations, from starts that learned potentials proposed, and r²SCAN+rVV10, optB88-vdW and RPBE are single points on those structures. optB88-vdW is close kin to rev-vdW-DF2, so their agreement shows little, and RPBE has no dispersion, so it binds large fragments too weakly. A star marks what is adsorbed. Each fragment is alone in its cell on a clean face, where a film that grows is crowded and rough. Energies are electronic, with no zero-point energy unless they say so. The slab is Rh72, with its lowest 36 atoms held, in a cell of 1.07 nm² by 25 Å, with a dipole correction. Its k-mesh is 2×2 shifted for structures and 3×3 for energies, which are extrapolated from a Gaussian smearing of 0.2 eV. Each energy had a search for lower electronic states. rev-vdW-DF2's also tested for a magnet, and the other methods have spin only where it found one. Wavenumbers are with the slab held still, so by the reduced mass the stretch of a bond to one of its atoms is too low, by up to about half where that atom is much the lighter. Reactants and products are each at their lowest found, and apart, from runs that aren't among those timed here. Atoms count as bonded within 1.22 times the sum of their covalent radii plus 0.1 Å, and hollows of different stacking aren't told apart.", "search": "The learned potential PET-MAD began 18 scans and 40 guesses with the bonds half made, and refined the lowest, which it also tried at 24 other places. Another learned potential climbed from 32 copies of the lowest tops. DFT tried 3 of the lowest paths, and a lower one may exist. Moves between sites and conformers are taken to be faster than the step. One calculator jumped between all these structures, which is the likely cause of any warning on its trajectory's energy.", "known_errors": ["Against 15 barriers of small molecules on Ru, Rh, Ir and NiAl, derived from measurements (three are those of functionals that match molecular beams, one of them RPBE), the mean absolute error was 0.41 eV (46% of the mean size) in rev-vdW-DF2, 0.50 (55%) in r²SCAN+rVV10, 0.35 (39%) in optB88-vdW and 0.16 (18%) in RPBE. On average rev-vdW-DF2 put the 7 from the gas 0.56 eV (77%) too low, the 5 splittings on the surface 0.29 eV (31%) too low and the 3 recombinations 0.28 eV (22%) too high. In rev-vdW-DF2, 29 differences between them of over 0.2 eV (0.87 on average) were 58% off, and 86% had the right sign. So rev-vdW-DF2 missed our pass mark (0.2 eV and 25%, with differences under 50% off and 85% right in sign). RPBE met it. Trends between faces are barely tested. No measured case had a halogen, a precursor or a large ligand, or was on Mo or a silicide.", "In all 26 whole reactions that were checked against tabulated enthalpies (of metal halides, carbonyls and RuO₄), all four methods put the way from the gaseous precursor to the film too far uphill, by a mean 1.6 to 1.9 eV a molecule (47% to 57% of the mean size). Their spread doesn't show this error, and how it's shared among the steps is unknown.", "A random 162 steps were searched again on PET-MAD alone, about three times as hard and from another seed. In rev-vdW-DF2 its top was over 0.1 eV lower (about 14% of a typical barrier) in 24, and that much higher in 11. Only 10 of the lower ones were converged saddles that lead to the products, and those were at most 0.5 eV lower.", "As a test of the program alone, VASP made r²SCAN+rVV10 single points on the same structures for 1099 steps of smaller fragments without spin. Its barriers differed from our DFT code's by a mean 0.004 eV (0.6% of their mean size), and by at most 0.03."], "outcome": "The top is a saddle that was converged on DFT's forces, with a negative curvature along its mode. DFT relaxations from its two sides gave the structures before and after it. Those could stop at 0.05 eV/Å, so either may be a shelf and no true minimum.", "top_above_the_reactants_eV": {"rev-vdW-DF2": 0.15, "r²SCAN+rVV10": 0.17, "optB88-vdW": 0.15, "RPBE": 0.16, "range": "0.02 eV, 13% of their mean size (0.02 eV without RPBE)"}, "reaction_energy_eV": {"rev-vdW-DF2": -0.5, "r²SCAN+rVV10": -0.49, "optB88-vdW": -0.53, "RPBE": -0.67, "range": "0.18 eV, 33% of their mean size (0.04 eV without RPBE)", "signs": "agree"}, "rates": {"about": "By transition-state theory, at kT/h over the highest in free energy of the top and the two sides, with no tunnelling, diffusion or count of equivalent paths. Where two fragments meet, a constant is per site, and is to be multiplied by both coverages. The adsorbate's atoms vibrate harmonically on a rigid slab, with imaginary modes and those under 50 cm⁻¹ raised to that, which understates the entropy of what is loosely bound.", "°C": [200, 300, 400], "forward": {"rev-vdW-DF2_zero_point_change_to_the_top_eV": -0.02, "rev-vdW-DF2_prefactor_over_the_top_at_300_°C_per_s": "3.0e+12", "log10_rate_constant_per_s": {"rev-vdW-DF2": [11.1, 11.4, 11.5], "r²SCAN+rVV10": [10.9, 11.2, 11.4], "optB88-vdW": [11.1, 11.3, 11.5], "RPBE": [10.9, 11.2, 11.4], "range": [0.2, 0.2, 0.1], "range_without_RPBE": [0.2, 0.2, 0.1]}}, "backward": {"rev-vdW-DF2_zero_point_change_to_the_top_eV": -0.02, "rev-vdW-DF2_prefactor_over_the_top_at_300_°C_per_s": "3.2e+11", "log10_rate_constant_per_s": {"rev-vdW-DF2": [4.9, 6.0, 6.8], "r²SCAN+rVV10": [4.7, 5.9, 6.7], "optB88-vdW": [4.6, 5.8, 6.6], "RPBE": [2.8, 4.4, 5.4], "range": [2.1, 1.6, 1.4], "range_without_RPBE": [0.3, 0.2, 0.2]}}}, "in_rev-vdW-DF2": {"apart": {"Al(CH3)Cl*": "Al to 5 Rh; C to 1 Rh; Cl to 1 Rh", "Al(CH3)*": "Al to 5 Rh", "Cl*": "Cl to 2 Rh"}, "along_the_path": {"before": {"eV_against_the_top_on_the_structures_mesh": -0.15, "parting_Al1–Cl6_Å": 2.27, "bonded": "Al to 5 Rh; C to 1 Rh; Cl to 1 Rh"}, "top": {"eV_against_the_top_on_the_structures_mesh": 0.0, "parting_Al1–Cl6_Å": 2.62, "bonded": "Al to 5 Rh; C to 1 Rh; Cl to 1 Rh"}, "after": {"eV_against_the_top_on_the_structures_mesh": -0.35, "parting_Al1–Cl6_Å": 3.77, "bonded": "Al to 5 Rh; C to 1 Rh; Cl to 2 Rh"}}, "at_the_top": {"bonds_to_the_slab_Å": {"Al1–Rh(s)": [2.52, 2.58, 2.59, 2.61, 2.65], "C2–Rh(s)": [2.38], "Cl6–Rh(s)": [2.37]}, "own_bonds_Å": {"Al1–C2": 2.06, "C2–H3": 1.1, "C2–H4": 1.13, "C2–H5": 1.1, "Al1–Cl6": 2.62}, "bader_charge_e": 0.81, "bader_charges_e": {"Al1": 1.93, "C2": -0.67, "H3": 0.04, "H4": 0.02, "H5": 0.05, "Cl6": -0.57}, "work_function_eV": {"clean": 5.15, "with_it": 4.98}, "d_band_centre_of_the_bonded_atoms_when_clean_eV": -1.76, "largest_move_of_a_slab_atom_Å": 0.15, "wavenumbers_cm-1": "87i 68 128 153 169 191 224 232 251 474 553 647 1184 1305 1380 2630 2954 3038", "structure_Å": "Al1 0.00 0.00 0.72; C2 -1.52 0.20 2.09; H3 -1.65 1.28 2.26; H4 -2.57 -0.23 2.07; H5 -1.07 -0.30 2.96; Cl6 1.00 -2.10 1.92; Rh(s) -1.07 0.96 -1.43; Rh(s) 1.06 -0.80 -1.43; Rh(s) 1.37 1.75 -0.61; Rh(s) -0.38 -2.54 0.03; Rh(s) -2.43 -0.72 0.10"}}, "run_times": ["a search for a fragment's poses with the learned potential PET-MAD (78 atoms): 454 s on 16 vCPUs (AMD EPYC).", "a search for a step's saddles with the learned potential PET-MAD (78 atoms): 557 s on 16 vCPUs (AMD EPYC).", "rev-vdW-DF2 search for a saddle and its ends in our DFT code, with the learned potential PET-MAD choosing the steps (78 atoms): 2,390 s on 16 vCPUs (Intel Xeon).", "rev-vdW-DF2 relaxation of a slab in our DFT code (72 atoms): 34 s on 16 vCPUs (AMD EPYC).", "rev-vdW-DF2 single point on a slab in our DFT code, with a search for lower electronic states, 3 runs (72 to 78 atoms): 25 to 363 s each on 16 vCPUs (AMD EPYC).", "r²SCAN+rVV10 single point on a slab in our DFT code, with a search for lower electronic states, 2 runs (72 to 78 atoms): 122 to 371 s each on 16 vCPUs (AMD EPYC).", "optB88-vdW single point on a slab in our DFT code, with a search for lower electronic states, 2 runs (72 to 78 atoms): 38 to 58 s each on 16 vCPUs (AMD EPYC).", "RPBE single point on a slab in our DFT code, with a search for lower electronic states, 2 runs (72 to 78 atoms): 29 to 80 s each on 16 vCPUs (AMD EPYC, Intel Xeon).", "searches for saddles and their ends with a learned potential, and not DFT (78 atoms): 38 s on one shared H100.", "rev-vdW-DF2 force constants of an adsorbate by finite differences in our DFT code (78 atoms): 577 s on 16 vCPUs (AMD EPYC)."]}